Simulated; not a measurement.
{"formula": "CaSb2O6", "space_group": "P-31m", "property": "point defect", "of": {"defect": "interstitial H"}, "method": {"name": "DD-RSH-CAM supercell at one k-point, with the atoms held where r²SCAN left them after a search in PBEsol, and corrected for its size", "program": "Our DFT code for the hybrid's energies, with VASP 6.6.1 for the search and the defect's orbitals, our DFT code for the band gap and the permittivities, and pydefect 0.10.1 for the correction", "known_error": "This sort of defect wasn't checked systematically, but donors' levels deeper than 0.1 eV were 0.4 eV from measured ones on average, and anion vacancies' 0.2 eV. Those checks against measurement, and any on this hybrid's levels in the notes, took its energies from VASP, and weren't repeated with our DFT code's, which are used here."}, "notes": ["Charges from +1 to −1 were calculated, in a supercell of 72 atoms whose images lie 10.1 Å apart. There, at one mean-value k-point, away from Γ, VASP relaxed ten defect structures with PBEsol, and then, with r²SCAN, the best at each charge that the defect held. A relaxation stops, often at its first step in the second functional, once it is predicted to gain under 4 meV more in the first or 8 meV in the second, and that gain is counted. One that runs out of steps may have up to 50 meV left. The size correction (after Kumagai and Oba) uses a static permittivity of 7.1 to 9.8 by axis.", "Only its likeliest places were calculated, so a lower one may have been missed. Only the nearest neighbours are listed, so longer bonds may be left out.", "The remaining notes are on the crystal's structure and ground state.", "The gap in r²SCAN is typically 20 to 30% too narrow, by our tests."], "caution": "Some of these results are doubtful; see the notes after them.", "values": {"host_band_gap_eV": 6.69, "stable_charges": [1, 0, -1], "further_charges_may_be_stable": true, "transition_levels": [{"charges": "+1/0", "above_valence_band_eV": 6.24, "below_conduction_band_eV": 0.45}, {"charges": "0/-1", "above_valence_band_eV": 6.4, "below_conduction_band_eV": 0.29}]}, "structure": {"cell": {"a": 5.257, "c": 5.032}, "sites": [["Ca", "1a", 0, 0, 0], ["Sb", "2d", "1/3", "2/3", 0.5], ["O", "6k", 0.3682, 0, 0.2832]], "relaxed_in": "r²SCAN", "starting_structure": "a measured one from the Crystallography Open Database"}, "ground_state": {"method": "r²SCAN", "program": "our DFT code", "energy_above_hull_meV_per_atom": 0, "magnetic_order": "none"}, "notes_on_the_results": {"notes": ["VASP then ran DD-RSH-CAM on three of the defect's structures and on the perfect cell, with the atoms held. Those are the states that were stable in r²SCAN or might become so, and the hybrid hasn't tested any other charge. The valence-band top is the perfect cell's highest level, moved by r²SCAN's step from its k-point to the true top, and the gap of 6.7 eV is DD-RSH-CAM's by our DFT code. These values leave out spin–orbit coupling, which hardly changes the ground state's gap. DD-RSH-CAM's share of exact exchange falls from 100% at short range to 30% at long range, which is the inverse of the crystal's electronic permittivity, and is half way between at 0.3 Å. Our DFT code then ran each of VASP's DD-RSH-CAM supercells again, with its own PAW files, starting from VASP's spins, and sought no other spin. The hybrid's energies and forces, the potentials for its size corrections and the perfect cell's levels are all our DFT code's. VASP's runs give only the shapes and heights of the defect's orbitals, which decide whether a state counts, and the atoms' shares of the spin.", "As the Fermi level rises through the gap, the defect's charge goes from +1 to 0, then −1. (+1/0) lies 6.24 eV above the valence-band top and 0.45 eV below the conduction-band bottom. (0/−1) lies 6.40 eV above the valence-band top and 0.29 eV below the conduction-band bottom.", "Counting from the valence-band top, the study from r²SCAN's energies, in HSE06's gap of 4.8 eV, has (+1/0) at 4.05 eV. That puts (+1/0) 0.74 eV below HSE06's conduction-band bottom. That study's energy at a charge of 0 isn't plain r²SCAN's, whose self-interaction tends to spread a carrier. The trapped electron's energy is taken from its orbital, as calculated in the same structure without that carrier. Not all of that study's levels are settled.", "At a charge of +1, it has 1 O at 1.03 Å. At a charge of 0, with one unpaired electron and 60% of the atoms' spin on one Sb and two O, it has 1 O at 0.99 Å. At a charge of −1, it has 1 O at 0.98 Å, and one O atom has moved 0.7 Å towards it.", "At a charge of −1, DD-RSH-CAM leaves a force of 0.9 eV/Å, net of any in the perfect cell, on an atom, so that state might gain up to some tenths of an eV by relaxing. With self-interaction taken out, the study in r²SCAN traps an electron 0.74 eV from the conduction-band bottom, at a charge of 0. Methods can differ by half an eV or more on such a carrier, even on one structure.", "No starting structure put a second electron into the first one's distortion, so a state with two may lie lower than any here, which would deepen its level or add one.", "The charge 0 is stable by only 0.08 eV, which is within this method's error, so it may not be stable at all. In our tests on nine oxides of Zn, Cd or main-group metals, DD-RSH-CAM's gap was always wider than the measured one, by 0.7 eV on average. So this gap may be too wide, and levels may lie nearer one edge or both than is given."]}, "run_times": {"this_property": ["Our DFT code, r²SCAN DFPT permittivity and Born charges with their ground state (9 atoms, 96 k-points, further k-points of its own for the field's response): 30 s on 4 vCPUs (AMD EPYC).", "Our DFT code, RPA@r²SCAN dielectric matrix at one q-point with its ground state (9 atoms, 2×2×2 k-mesh, 1,081 empty bands, 150 eV screening cutoff): 10 s on 16 vCPUs (AMD EPYC).", "Our DFT code, DD-RSH-CAM single point (9 atoms, 4×4×4 k-mesh): 14 s on 16 vCPUs (AMD EPYC).", "Our DFT code, DD-RSH-CAM's screened stand-in single point with band energies (9 atoms, 4×4×4 k-mesh, bands at 2 k-points): 27 s on 16 vCPUs (AMD EPYC).", "Our DFT code, r²SCAN single point (9 atoms, 96 k-points): 4 s on 4 vCPUs (AMD EPYC).", "Our DFT code, HSE06 single point with band energies (9 atoms, 4×4×4 k-mesh, bands at 2 k-points): 21 s on 16 vCPUs (AMD EPYC).", "Our DFT code, r²SCAN single point with band energies (9 atoms, 150 k-points, bands at 4 k-points): 7 s on 4 vCPUs (AMD EPYC).", "Our DFT code, r²SCAN DFPT Γ-point phonons, permittivity and Born charges with their ground state (9 atoms, 96 k-points, further k-points of its own for the field's response): 13 s on 16 vCPUs (AMD EPYC).", "pydefect, finite-size charge corrections, 18 runs: 2 to 3 s each on 4 vCPUs, summing to 43 s.", "Our DFT code, DD-RSH-CAM single point of a supercell, 4 runs (1 k-point): from 4.1 min to 8.1 min (both of those: 73 atoms) on 4 vCPUs (Intel Xeon), summing to 27 min.", "Its runs, timed or not, include those on the perfect crystal, and the semilocal search for the defect's structures."]}}